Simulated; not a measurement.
{"material": "amorphous Hf₀.₈Ti₀.₂O₁.₇₁N₀.₁₉ on GaN", "family": "amorphous insulators on GaN and silicon carbide", "design": {"channel": "GaN", "host": "Hf", "guest": "Ti", "share": 0.2, "nitrogen": 0.1}, "what": "one periodic stack of amorphous Hf₀.₈Ti₀.₂O₁.₇₁N₀.₁₉ and GaN(0001), with two interfaces", "formula": "Ga120Hf29Ti7H18N128O69", "method": "Quenched from the melt with the learned potential PET-MAD, and partly relaxed in r²SCAN with the channel's inner planes held. The barriers use this stack's line-up, HSE06 edges for the channel, and dielectric-dependent PBE0 edges for the vibrating glass. The channel is two mirrored halves, whose backs are capped with hydrogen and face each other across a gap.", "check_against_measurements": {"summary": "Barriers for holes were compared with 18 photoemission values from three groups, mostly of simple oxides on GaN. A change of insulator within one group's values was 0.63 eV off, against 1.03 eV for predicting no change, but among the metal oxides alone it was hardly better than predicting no change. Barriers for electrons failed the same check (1.6 eV off, no better than no change), and oxynitrides, the interface's own dipole and the other properties are unchecked.", "properties": {"barrier for holes": {"bar": "missed, with an error in a change of 0.63 eV, where 0.5 was allowed and predicting no change gives 1.03", "least_change_taken_as_resolved": "0.65 eV"}}, "failed": {"barrier for electrons": "an error in a change of 1.63 eV, against a bar of 0.50 and 1.60 for predicting no change"}}, "known_limit": "Against 12 measured cases on GaN and SiC, ten of this method's conduction edges were within about 0.8 eV, as often high as low. MgO's was about 3 eV too low, and that of an oxide of Al and Ti 1.5 eV too high. So a change in the barrier for electrons between insulators was no better than predicting none.", "caveats": ["By our own rule, a cell is partly crystallised if its cations' strongest Bragg peak is over half a perfect crystal's. Glassy ones have 0.15 to 0.4 of it, and some lie between.", "The hybrid's gaps of these glasses can miss those of real films by about 2 eV either way. Silica's is 9.9 eV against a measured 8.9 (Afanas'ev and Stesmans, 2000), and MgO's barriers on GaN are 2.3 eV for holes and 0.1 for electrons, against a measured 1.2 and 2.8 (Supardan and colleagues, 2019)."], "against_photoemission": "This very pair wasn't compared. In the check's HfO₂ on GaN, the barrier for holes is 0.31 eV above the median of 2 series of measurements (whose values span 1.3 eV). Nitrogen moves the valence edge, and this design may miss by another amount.", "quench_ps": 13.8, "partly_crystallised": false, "strongest_bragg_peak_of_the_cations": 0.266, "barriers_ev": {"electrons": 1.305, "holes": 0.24}, "r2scan_gap_at_one_k_point_ev": 1.875, "largest_force_left_ev_angstrom": 0.193, "structure_from_learned_potential": {"lattice_angstrom": [[9.567, 5.524, 0.0], [-9.567, 5.524, 0.0], [0.0, 0.0, 44.474]], "sites_fractional": [["Ga", 0.0057, 0.5063, 0.6289], ["Ga", 0.1653, 0.8351, 0.6314], ["Ga", 0.9989, 0.9999, 0.6287], ["Ga", 0.1691, 0.335, 0.6298], ["Ga", 0.3334, 0.6639, 0.6324], ["Ga", 0.3355, 0.1676, 0.6298], ["Ga", 0.4988, 0.4945, 0.6288], ["Ga", 0.6663, 0.8382, 0.63], ["Ga", 0.5038, 0.0027, 0.6337], ["Ga", 0.6714, 0.3353, 0.628], ["Ga", 0.8344, 0.6704, 0.6325], ["Ga", 0.8382, 0.1695, 0.6301], ["N", 0.1725, 0.6732, 0.6166], ["N", 0.3359, 0.9996, 0.6179], ["N", 0.168, 0.1663, 0.6161], ["N", 0.3356, 0.4996, 0.6158], ["N", 0.4977, 0.8338, 0.6174], ["N", 0.5032, 0.3323, 0.6148], ["N", 0.666, 0.6683, 0.6175], ["N", 0.8326, 0.0013, 0.6156], ["N", 0.6697, 0.167, 0.6164], ["N", 0.8355, 0.5063, 0.6163], ["N", 0.9984, 0.8327, 0.616], ["N", 0.0029, 0.3361, 0.6157], ["Ga", 0.1683, 0.6682, 0.5727], ["Ga", 0.3341, 0.9995, 0.5732], ["Ga", 0.1671, 0.1668, 0.5722], ["Ga", 0.3335, 0.5004, 0.5722], ["Ga", 0.499, 0.8334, 0.5732], ["Ga", 0.5003, 0.3331, 0.5715], ["Ga", 0.6672, 0.6672, 0.5729], ["Ga", 0.833, 0.0001, 0.5719], ["Ga", 0.6665, 0.1657, 0.5725], ["Ga", 0.8337, 0.5016, 0.5723], ["Ga", 0.9997, 0.8326, 0.5723], ["Ga", 0.0002, 0.3334, 0.5721], ["N", 0.0, 0.5, 0.5581], ["N", 0.1667, 0.8333, 0.5581], ["N", 0.0, 0.0, 0.5581], ["N", 0.1667, 0.3333, 0.5581], ["N", 0.3333, 0.6667, 0.5581], ["N", 0.3333, 0.1667, 0.5581], ["N", 0.5, 0.5, 0.5581], ["N", 0.6667, 0.8333, 0.5581], ["N", 0.5, 0.0, 0.5581], ["N", 0.6667, 0.3333, 0.5581], ["N", 0.8333, 0.6667, 0.5581], ["N", 0.8333, 0.1667, 0.5581], ["Ga", 0.0, 0.5, 0.5141], ["Ga", 0.1667, 0.8333, 0.5141], ["Ga", 0.0, 0.0, 0.5141], ["Ga", 0.1667, 0.3333, 0.5141], ["Ga", 0.3333, 0.6667, 0.5141], ["Ga", 0.3333, 0.1667, 0.5141], ["Ga", 0.5, 0.5, 0.5141], ["Ga", 0.6667, 0.8333, 0.5141], ["Ga", 0.5, 0.0, 0.5141], ["Ga", 0.6667, 0.3333, 0.5141], ["Ga", 0.8333, 0.6667, 0.5141], ["Ga", 0.8333, 0.1667, 0.5141], ["N", 0.1667, 0.6667, 0.4997], ["N", 0.3333, 1.0, 0.4997], ["N", 0.1667, 0.1667, 0.4997], ["N", 0.3333, 0.5, 0.4997], ["N", 0.5, 0.8333, 0.4997], ["N", 0.5, 0.3333, 0.4997], ["N", 0.6667, 0.6667, 0.4997], ["N", 0.8333, 1.0, 0.4997], ["N", 0.6667, 0.1667, 0.4997], ["N", 0.8333, 0.5, 0.4997], ["N", 0.0, 0.8333, 0.4997], ["N", 1.0, 0.3333, 0.4997], ["Ga", 0.1667, 0.6667, 0.4557], ["Ga", 0.3333, 1.0, 0.4557], ["Ga", 0.1667, 0.1667, 0.4557], ["Ga", 0.3333, 0.5, 0.4557], ["Ga", 0.5, 0.8333, 0.4557], ["Ga", 0.5, 0.3333, 0.4557], ["Ga", 0.6667, 0.6667, 0.4557], ["Ga", 0.8333, 1.0, 0.4557], ["Ga", 0.6667, 0.1667, 0.4557], ["Ga", 0.8333, 0.5, 0.4557], ["Ga", 0.0, 0.8333, 0.4557], ["Ga", 1.0, 0.3333, 0.4557], ["N", 0.0, 0.5, 0.4413], ["N", 0.1667, 0.8333, 0.4413], ["N", 0.0, 0.0, 0.4413], ["N", 0.1667, 0.3333, 0.4413], ["N", 0.3333, 0.6667, 0.4413], ["N", 0.3333, 0.1667, 0.4413], ["N", 0.5, 0.5, 0.4413], ["N", 0.6667, 0.8333, 0.4413], ["N", 0.5, 0.0, 0.4413], ["N", 0.6667, 0.3333, 0.4413], ["N", 0.8333, 0.6667, 0.4413], ["N", 0.8333, 0.1667, 0.4413], ["Ga", 0.0, 0.5, 0.3973], ["Ga", 0.1667, 0.8333, 0.3973], ["Ga", 0.0, 0.0, 0.3973], ["Ga", 0.1667, 0.3333, 0.3973], ["Ga", 0.3333, 0.6667, 0.3973], ["Ga", 0.3333, 0.1667, 0.3973], ["Ga", 0.5, 0.5, 0.3973], ["Ga", 0.6667, 0.8333, 0.3973], ["Ga", 0.5, 0.0, 0.3973], ["Ga", 0.6667, 0.3333, 0.3973], ["Ga", 0.8333, 0.6667, 0.3973], ["Ga", 0.8333, 0.1667, 0.3973], ["N", 0.1667, 0.6667, 0.3829], ["N", 0.3333, 1.0, 0.3829], ["N", 0.1667, 0.1667, 0.3829], ["N", 0.3333, 0.5, 0.3829], ["N", 0.5, 0.8333, 0.3829], ["N", 0.5, 0.3333, 0.3829], ["N", 0.6667, 0.6667, 0.3829], ["N", 0.8333, 1.0, 0.3829], ["N", 0.6667, 0.1667, 0.3829], ["N", 0.8333, 0.5, 0.3829], ["N", 0.0, 0.8333, 0.3829], ["N", 1.0, 0.3333, 0.3829], ["H", 0.3333, 1.0, 0.36], ["H", 0.1667, 0.1667, 0.36], ["H", 0.3333, 0.5, 0.36], ["H", 0.5, 0.8333, 0.36], ["H", 0.6667, 0.6667, 0.36], ["H", 0.6667, 0.1667, 0.36], ["H", 0.8333, 0.5, 0.36], ["H", 0.0, 0.8333, 0.36], ["H", 1.0, 0.3333, 0.36], ["Ga", 0.9973, 0.5001, 0.9998], ["Ga", 0.1686, 0.8328, 0.0002], ["Ga", 0.0006, 0.9997, 0.0073], ["Ga", 0.1643, 0.3359, 0.0015], ["Ga", 0.333, 0.6704, 0.0006], ["Ga", 0.3355, 0.1623, 0.9937], ["Ga", 0.4958, 0.4984, 0.0017], ["Ga", 0.6622, 0.8324, 0.0007], ["Ga", 0.5031, 0.0006, 0.0012], ["Ga", 0.6633, 0.3324, 0.998], ["Ga", 0.8317, 0.6652, 0.0003], ["Ga", 0.835, 0.171, 0.001], ["N", 0.1649, 0.6659, 0.0147], ["N", 0.3345, 0.0002, 0.0135], ["N", 0.1699, 0.1681, 0.0125], ["N", 0.3309, 0.502, 0.0152], ["N", 0.4989, 0.8334, 0.0157], ["N", 0.4947, 0.3292, 0.013], ["N", 0.6653, 0.6668, 0.0149], ["N", 0.8324, 0.0005, 0.0139], ["N", 0.6676, 0.1685, 0.0148], ["N", 0.8293, 0.4975, 0.0143], ["N", 0.0011, 0.833, 0.0151], ["N", 0.9991, 0.3351, 0.0157], ["Ga", 0.1665, 0.6662, 0.0584], ["Ga", 0.3337, 0.0008, 0.0577], ["Ga", 0.1701, 0.1688, 0.0583], ["Ga", 0.3335, 0.501, 0.0588], ["Ga", 0.4995, 0.8333, 0.059], ["Ga", 0.4994, 0.3319, 0.0573], ["Ga", 0.6666, 0.6664, 0.0585], ["Ga", 0.8316, 0.0001, 0.0592], ["Ga", 0.6667, 0.1676, 0.0584], ["Ga", 0.8323, 0.4986, 0.0581], ["Ga", 0.0002, 0.8314, 0.0594], ["Ga", 0.9999, 0.3341, 0.0589], ["N", 0.0, 0.5, 0.0728], ["N", 0.1667, 0.8333, 0.0728], ["N", 0.0, 0.0, 0.0728], ["N", 0.1667, 0.3333, 0.0728], ["N", 0.3333, 0.6667, 0.0728], ["N", 0.3333, 0.1667, 0.0728], ["N", 0.5, 0.5, 0.0728], ["N", 0.6667, 0.8333, 0.0728], ["N", 0.5, 0.0, 0.0728], ["N", 0.6667, 0.3333, 0.0728], ["N", 0.8333, 0.6667, 0.0728], ["N", 0.8333, 0.1667, 0.0728], ["Ga", 0.0, 0.5, 0.1168], ["Ga", 0.1667, 0.8333, 0.1168], ["Ga", 0.0, 0.0, 0.1168], ["Ga", 0.1667, 0.3333, 0.1168], ["Ga", 0.3333, 0.6667, 0.1168], ["Ga", 0.3333, 0.1667, 0.1168], ["Ga", 0.5, 0.5, 0.1168], ["Ga", 0.6667, 0.8333, 0.1168], ["Ga", 0.5, 0.0, 0.1168], ["Ga", 0.6667, 0.3333, 0.1168], ["Ga", 0.8333, 0.6667, 0.1168], ["Ga", 0.8333, 0.1667, 0.1168], ["N", 0.1667, 0.6667, 0.1312], ["N", 0.3333, 1.0, 0.1312], ["N", 0.1667, 0.1667, 0.1312], ["N", 0.3333, 0.5, 0.1312], ["N", 0.5, 0.8333, 0.1312], ["N", 0.5, 0.3333, 0.1312], ["N", 0.6667, 0.6667, 0.1312], ["N", 0.8333, 1.0, 0.1312], ["N", 0.6667, 0.1667, 0.1312], ["N", 0.8333, 0.5, 0.1312], ["N", 0.0, 0.8333, 0.1312], ["N", 1.0, 0.3333, 0.1312], ["Ga", 0.1667, 0.6667, 0.1752], ["Ga", 0.3333, 1.0, 0.1752], ["Ga", 0.1667, 0.1667, 0.1752], ["Ga", 0.3333, 0.5, 0.1752], ["Ga", 0.5, 0.8333, 0.1752], ["Ga", 0.5, 0.3333, 0.1752], ["Ga", 0.6667, 0.6667, 0.1752], ["Ga", 0.8333, 1.0, 0.1752], ["Ga", 0.6667, 0.1667, 0.1752], ["Ga", 0.8333, 0.5, 0.1752], ["Ga", 0.0, 0.8333, 0.1752], ["Ga", 1.0, 0.3333, 0.1752], ["N", 0.0, 0.5, 0.1896], ["N", 0.1667, 0.8333, 0.1896], ["N", 0.0, 0.0, 0.1896], ["N", 0.1667, 0.3333, 0.1896], ["N", 0.3333, 0.6667, 0.1896], ["N", 0.3333, 0.1667, 0.1896], ["N", 0.5, 0.5, 0.1896], ["N", 0.6667, 0.8333, 0.1896], ["N", 0.5, 0.0, 0.1896], ["N", 0.6667, 0.3333, 0.1896], ["N", 0.8333, 0.6667, 0.1896], ["N", 0.8333, 0.1667, 0.1896], ["Ga", 0.0, 0.5, 0.2336], ["Ga", 0.1667, 0.8333, 0.2336], ["Ga", 0.0, 0.0, 0.2336], ["Ga", 0.1667, 0.3333, 0.2336], ["Ga", 0.3333, 0.6667, 0.2336], ["Ga", 0.3333, 0.1667, 0.2336], ["Ga", 0.5, 0.5, 0.2336], ["Ga", 0.6667, 0.8333, 0.2336], ["Ga", 0.5, 0.0, 0.2336], ["Ga", 0.6667, 0.3333, 0.2336], ["Ga", 0.8333, 0.6667, 0.2336], ["Ga", 0.8333, 0.1667, 0.2336], ["N", 0.1667, 0.6667, 0.248], ["N", 0.3333, 1.0, 0.248], ["N", 0.1667, 0.1667, 0.248], ["N", 0.3333, 0.5, 0.248], ["N", 0.5, 0.8333, 0.248], ["N", 0.5, 0.3333, 0.248], ["N", 0.6667, 0.6667, 0.248], ["N", 0.8333, 1.0, 0.248], ["N", 0.6667, 0.1667, 0.248], ["N", 0.8333, 0.5, 0.248], ["N", 0.0, 0.8333, 0.248], ["N", 1.0, 0.3333, 0.248], ["H", 0.3333, 1.0, 0.2709], ["H", 0.1667, 0.1667, 0.2709], ["H", 0.3333, 0.5, 0.2709], ["H", 0.5, 0.8333, 0.2709], ["H", 0.6667, 0.6667, 0.2709], ["H", 0.6667, 0.1667, 0.2709], ["H", 0.8333, 0.5, 0.2709], ["H", 0.0, 0.8333, 0.2709], ["H", 1.0, 0.3333, 0.2709], ["O", 0.9832, 0.9984, 0.6703], ["N", 0.7495, 0.6522, 0.8472], ["O", 0.545, 0.3367, 0.7979], ["O", 0.3206, 0.6223, 0.6723], ["O", 0.6004, 0.8485, 0.7986], ["N", 0.1751, 0.2706, 0.8409], ["Ti", 0.6884, 0.5404, 0.8144], ["Hf", 0.6791, 0.1677, 0.9336], ["O", 0.9817, 0.7506, 0.7304], ["Hf", 0.8651, 0.3706, 0.6952], ["O", 0.6515, 0.6203, 0.7774], ["N", 0.8359, 0.6763, 0.9585], ["Hf", 0.4507, 0.2865, 0.9163], ["O", 0.7368, 0.7577, 0.7295], ["N", 0.9971, 0.5066, 0.957], ["N", 0.3103, 0.0928, 0.7664], ["O", 0.9532, 0.9622, 0.8623], ["Hf", 0.6704, 0.6699, 0.9381], ["O", 0.421, 0.8761, 0.8416], ["Hf", 0.4535, 0.3081, 0.7593], ["O", 0.6829, 0.3398, 0.671], ["O", 0.6219, 0.1482, 0.8487], ["O", 0.7869, 0.449, 0.8341], ["Hf", 0.5605, 0.5742, 0.872], ["O", 0.6583, 0.9854, 0.9079], ["Hf", 0.3741, 0.2921, 0.8297], ["O", 0.3506, 0.6937, 0.9582], ["O", 0.6457, 0.8236, 0.9593], ["O", 0.6611, 0.8415, 0.673], ["O", 0.4945, 0.6817, 0.914], ["Hf", 0.1994, 0.4473, 0.7823], ["O", 0.1568, 0.3639, 0.9606], ["O", 0.7716, 0.7812, 0.9005], ["O", 0.8528, 0.1979, 0.9595], ["O", 0.157, 0.8226, 0.9587], ["O", 0.7293, 0.1737, 0.7837], ["N", 0.9864, 0.4299, 0.8537], ["O", 0.8887, 0.4926, 0.7309], ["O", 0.3735, 0.1962, 0.6703], ["Ti", 0.2552, 0.9703, 0.9275], ["Ti", 0.8306, 0.3982, 0.8716], ["Hf", 0.5706, 0.7406, 0.7596], ["O", 0.6043, 0.457, 0.726], ["O", 0.599, 0.7779, 0.856], ["O", 0.4809, 0.3496, 0.8671], ["Ti", 0.494, 0.8377, 0.9339], ["O", 0.8982, 0.577, 0.8927], ["Hf", 0.9943, 0.5598, 0.8166], ["O", 0.395, 0.6191, 0.783], ["O", 0.0632, 0.7546, 0.8383], ["O", 0.1424, 0.4589, 0.9084], ["O", 0.1716, 0.3256, 0.6711], ["O", 0.0295, 0.2166, 0.7812], ["Hf", 0.0358, 0.1653, 0.6991], ["Hf", 0.2264, 0.9395, 0.8033], ["O", 0.3251, 0.3669, 0.9079], ["Hf", 0.2604, 0.4852, 0.7045], ["Hf", 0.6847, 0.0171, 0.7002], ["O", 0.8561, 0.5873, 0.7872], ["Hf", 0.1685, 0.4293, 0.8632], ["O", 0.3659, 0.577, 0.8645], ["O", 0.5183, 0.4786, 0.6709], ["O", 0.5728, 0.2018, 0.9012], ["O", 0.1286, 0.849, 0.6722], ["O", 0.64, 0.2999, 0.9571], ["O", 0.4846, 0.1953, 0.7241], ["Hf", 0.7877, 0.6081, 0.7468], ["O", 0.2095, 0.555, 0.7421], ["Ti", 0.0031, 0.8567, 0.6944], ["O", 0.8722, 0.0785, 0.7296], ["Ti", 0.5231, 0.3126, 0.6906], ["O", 0.2211, 0.2916, 0.7275], ["N", 0.0702, 0.9918, 0.7989], ["O", 0.0739, 0.8423, 0.9071], ["O", 0.302, 0.3259, 0.7827], ["O", 0.8032, 0.0533, 0.8368], ["Hf", 0.1012, 0.6608, 0.7451], ["O", 0.0017, 0.5122, 0.6693], ["O", 0.4971, 0.5146, 0.8267], ["O", 0.6091, 0.5014, 0.9107], ["O", 0.1431, 0.7332, 0.7861], ["O", 0.5398, 0.9957, 0.9602], ["Hf", 0.9836, 0.6665, 0.935], ["O", 0.4342, 0.9692, 0.787], ["Hf", 0.3204, 0.5039, 0.934], ["Ti", 0.9984, 0.3641, 0.9383], ["O", 0.0177, 0.3421, 0.7156], ["O", 0.5593, 0.9061, 0.7358], ["O", 0.4827, 0.5107, 0.9603], ["O", 0.8524, 0.301, 0.9077], ["O", 0.2627, 0.834, 0.7297], ["Hf", 0.4268, 0.9994, 0.7434], ["O", 0.7277, 0.1986, 0.7223], ["O", 0.076, 0.0185, 0.7212], ["O", 0.3369, 0.0831, 0.8354], ["O", 0.4625, 0.6057, 0.7219], ["N", 0.3282, 0.1337, 0.9516], ["Hf", 0.6186, 0.0357, 0.8136], ["O", 0.5414, 0.0172, 0.6743], ["O", 0.311, 0.092, 0.8942], ["O", 0.8263, 0.7007, 0.6751], ["O", 0.0065, 0.4422, 0.7796], ["Hf", 0.8813, 0.243, 0.7555], ["Hf", 0.9408, 0.7694, 0.8695], ["Hf", 0.1385, 0.1162, 0.7611], ["O", 0.8543, 0.1731, 0.6723], ["Hf", 0.7536, 0.9301, 0.8759], ["O", 0.2053, 0.5522, 0.8211], ["Hf", 0.4418, 0.0401, 0.8705], ["Hf", 0.4297, 0.7055, 0.8271], ["O", 0.3811, 0.9066, 0.9111], ["Hf", 0.6272, 0.6647, 0.6925], ["Hf", 0.0029, 0.094, 0.826]]}, "structure_after_r2scan": {"lattice_angstrom": [[9.567, 5.524, 0.0], [-9.567, 5.524, 0.0], [0.0, 0.0, 44.474]], "sites_fractional": [["Ga", 0.0029, 0.5032, 0.6306], ["Ga", 0.1672, 0.8377, 0.6314], ["Ga", 0.9993, 0.0032, 0.6289], ["Ga", 0.1682, 0.3355, 0.631], ["Ga", 0.3329, 0.6671, 0.6318], ["Ga", 0.3367, 0.1688, 0.6308], ["Ga", 0.4985, 0.4961, 0.6284], ["Ga", 0.6654, 0.837, 0.6308], ["Ga", 0.5033, 0.0026, 0.6328], ["Ga", 0.6707, 0.3348, 0.6286], ["Ga", 0.8378, 0.6743, 0.6315], ["Ga", 0.8365, 0.1692, 0.6315], ["N", 0.1683, 0.6716, 0.617], ["N", 0.3361, 0.0013, 0.6175], ["N", 0.1698, 0.1692, 0.6166], ["N", 0.3338, 0.5002, 0.6161], ["N", 0.4985, 0.8337, 0.6169], ["N", 0.5033, 0.3332, 0.6149], ["N", 0.6672, 0.6691, 0.6172], ["N", 0.8315, 0.0015, 0.616], ["N", 0.6703, 0.168, 0.6163], ["N", 0.8357, 0.5067, 0.6167], ["N", 0.0015, 0.8371, 0.6158], ["N", 0.002, 0.335, 0.6164], ["Ga", 0.1672, 0.6677, 0.573], ["Ga", 0.3341, 0.0, 0.5732], ["Ga", 0.1676, 0.1675, 0.5726], ["Ga", 0.3328, 0.5001, 0.5724], ["Ga", 0.4995, 0.8334, 0.5731], ["Ga", 0.5003, 0.3329, 0.5717], ["Ga", 0.6673, 0.6675, 0.5728], ["Ga", 0.8326, 0.0004, 0.5724], ["Ga", 0.6671, 0.1661, 0.5726], ["Ga", 0.8339, 0.5014, 0.5727], ["Ga", 0.0003, 0.8334, 0.5723], ["Ga", 0.0001, 0.3332, 0.5727], ["N", 0.0, 0.5, 0.5581], ["N", 0.1667, 0.8333, 0.5581], ["N", 0.0, 0.0, 0.5581], ["N", 0.1667, 0.3333, 0.5581], ["N", 0.3333, 0.6667, 0.5581], ["N", 0.3333, 0.1667, 0.5581], ["N", 0.5, 0.5, 0.5581], ["N", 0.6667, 0.8333, 0.5581], ["N", 0.5, 0.0, 0.5581], ["N", 0.6667, 0.3333, 0.5581], ["N", 0.8333, 0.6667, 0.5581], ["N", 0.8333, 0.1667, 0.5581], ["Ga", 0.0, 0.5, 0.5141], ["Ga", 0.1667, 0.8333, 0.5141], ["Ga", 0.0, 0.0, 0.5141], ["Ga", 0.1667, 0.3333, 0.5141], ["Ga", 0.3333, 0.6667, 0.5141], ["Ga", 0.3333, 0.1667, 0.5141], ["Ga", 0.5, 0.5, 0.5141], ["Ga", 0.6667, 0.8333, 0.5141], ["Ga", 0.5, 0.0, 0.5141], ["Ga", 0.6667, 0.3333, 0.5141], ["Ga", 0.8333, 0.6667, 0.5141], ["Ga", 0.8333, 0.1667, 0.5141], ["N", 0.1667, 0.6667, 0.4997], ["N", 0.3333, 1.0, 0.4997], ["N", 0.1667, 0.1667, 0.4997], ["N", 0.3333, 0.5, 0.4997], ["N", 0.5, 0.8333, 0.4997], ["N", 0.5, 0.3333, 0.4997], ["N", 0.6667, 0.6667, 0.4997], ["N", 0.8333, 1.0, 0.4997], ["N", 0.6667, 0.1667, 0.4997], ["N", 0.8333, 0.5, 0.4997], ["N", 0.0, 0.8333, 0.4997], ["N", 1.0, 0.3333, 0.4997], ["Ga", 0.1667, 0.6667, 0.4557], ["Ga", 0.3333, 1.0, 0.4557], ["Ga", 0.1667, 0.1667, 0.4557], ["Ga", 0.3333, 0.5, 0.4557], ["Ga", 0.5, 0.8333, 0.4557], ["Ga", 0.5, 0.3333, 0.4557], ["Ga", 0.6667, 0.6667, 0.4557], ["Ga", 0.8333, 1.0, 0.4557], ["Ga", 0.6667, 0.1667, 0.4557], ["Ga", 0.8333, 0.5, 0.4557], ["Ga", 0.0, 0.8333, 0.4557], ["Ga", 1.0, 0.3333, 0.4557], ["N", 0.0, 0.5, 0.4413], ["N", 0.1667, 0.8333, 0.4413], ["N", 0.0, 0.0, 0.4413], ["N", 0.1667, 0.3333, 0.4413], ["N", 0.3333, 0.6667, 0.4413], ["N", 0.3333, 0.1667, 0.4413], ["N", 0.5, 0.5, 0.4413], ["N", 0.6667, 0.8333, 0.4413], ["N", 0.5, 0.0, 0.4413], ["N", 0.6667, 0.3333, 0.4413], ["N", 0.8333, 0.6667, 0.4413], ["N", 0.8333, 0.1667, 0.4413], ["Ga", 0.0, 0.5, 0.3973], ["Ga", 0.1667, 0.8333, 0.3973], ["Ga", 0.0, 0.0, 0.3973], ["Ga", 0.1667, 0.3333, 0.3973], ["Ga", 0.3333, 0.6667, 0.3973], ["Ga", 0.3333, 0.1667, 0.3973], ["Ga", 0.5, 0.5, 0.3973], ["Ga", 0.6667, 0.8333, 0.3973], ["Ga", 0.5, 0.0, 0.3973], ["Ga", 0.6667, 0.3333, 0.3973], ["Ga", 0.8333, 0.6667, 0.3973], ["Ga", 0.8333, 0.1667, 0.3973], ["N", 0.1667, 0.6667, 0.3829], ["N", 0.3333, 1.0, 0.3829], ["N", 0.1667, 0.1667, 0.3829], ["N", 0.3333, 0.5, 0.3829], ["N", 0.5, 0.8333, 0.3829], ["N", 0.5, 0.3333, 0.3829], ["N", 0.6667, 0.6667, 0.3829], ["N", 0.8333, 1.0, 0.3829], ["N", 0.6667, 0.1667, 0.3829], ["N", 0.8333, 0.5, 0.3829], ["N", 0.0, 0.8333, 0.3829], ["N", 1.0, 0.3333, 0.3829], ["H", 0.3333, 1.0, 0.36], ["H", 0.1667, 0.1667, 0.36], ["H", 0.3333, 0.5, 0.36], ["H", 0.5, 0.8333, 0.36], ["H", 0.6667, 0.6667, 0.36], ["H", 0.6667, 0.1667, 0.36], ["H", 0.8333, 0.5, 0.36], ["H", 0.0, 0.8333, 0.36], ["H", 1.0, 0.3333, 0.36], ["Ga", 0.997, 0.4984, 0.9994], ["Ga", 0.1681, 0.8308, 0.0002], ["Ga", 1.0, 0.9981, 0.0068], ["Ga", 0.1637, 0.3348, 0.0014], ["Ga", 0.3322, 0.6675, 0.0001], ["Ga", 0.3343, 0.159, 0.9941], ["Ga", 0.4951, 0.4964, 0.0016], ["Ga", 0.6613, 0.8297, 0.0002], ["Ga", 0.5028, 0.998, 0.0004], ["Ga", 0.6621, 0.3291, 0.997], ["Ga", 0.8312, 0.6633, 0.0004], ["Ga", 0.8346, 0.1693, 0.0005], ["N", 0.1647, 0.664, 0.0146], ["N", 0.3346, 0.9975, 0.0136], ["N", 0.1693, 0.1666, 0.0127], ["N", 0.3304, 0.5003, 0.0153], ["N", 0.4984, 0.8311, 0.0155], ["N", 0.495, 0.3272, 0.0129], ["N", 0.6649, 0.6651, 0.015], ["N", 0.8316, 0.9986, 0.0137], ["N", 0.6671, 0.1664, 0.0144], ["N", 0.8282, 0.4946, 0.0141], ["N", 0.001, 0.8319, 0.0151], ["N", 0.9981, 0.3333, 0.0156], ["Ga", 0.1665, 0.6659, 0.0582], ["Ga", 0.3339, 0.0003, 0.0575], ["Ga", 0.1699, 0.1687, 0.0581], ["Ga", 0.3334, 0.501, 0.0586], ["Ga", 0.4993, 0.8331, 0.0586], ["Ga", 0.4997, 0.3317, 0.0571], ["Ga", 0.6664, 0.6663, 0.0584], ["Ga", 0.8314, 1.0, 0.0588], ["Ga", 0.6665, 0.1674, 0.0579], ["Ga", 0.832, 0.4981, 0.0577], ["Ga", 0.0002, 0.8313, 0.0591], ["Ga", 0.9997, 0.3341, 0.0587], ["N", 0.0, 0.5, 0.0728], ["N", 0.1667, 0.8333, 0.0728], ["N", 0.0, 0.0, 0.0728], ["N", 0.1667, 0.3333, 0.0728], ["N", 0.3333, 0.6667, 0.0728], ["N", 0.3333, 0.1667, 0.0728], ["N", 0.5, 0.5, 0.0728], ["N", 0.6667, 0.8333, 0.0728], ["N", 0.5, 0.0, 0.0728], ["N", 0.6667, 0.3333, 0.0728], ["N", 0.8333, 0.6667, 0.0728], ["N", 0.8333, 0.1667, 0.0728], ["Ga", 0.0, 0.5, 0.1168], ["Ga", 0.1667, 0.8333, 0.1168], ["Ga", 0.0, 0.0, 0.1168], ["Ga", 0.1667, 0.3333, 0.1168], ["Ga", 0.3333, 0.6667, 0.1168], ["Ga", 0.3333, 0.1667, 0.1168], ["Ga", 0.5, 0.5, 0.1168], ["Ga", 0.6667, 0.8333, 0.1168], ["Ga", 0.5, 0.0, 0.1168], ["Ga", 0.6667, 0.3333, 0.1168], ["Ga", 0.8333, 0.6667, 0.1168], ["Ga", 0.8333, 0.1667, 0.1168], ["N", 0.1667, 0.6667, 0.1312], ["N", 0.3333, 1.0, 0.1312], ["N", 0.1667, 0.1667, 0.1312], ["N", 0.3333, 0.5, 0.1312], ["N", 0.5, 0.8333, 0.1312], ["N", 0.5, 0.3333, 0.1312], ["N", 0.6667, 0.6667, 0.1312], ["N", 0.8333, 1.0, 0.1312], ["N", 0.6667, 0.1667, 0.1312], ["N", 0.8333, 0.5, 0.1312], ["N", 0.0, 0.8333, 0.1312], ["N", 1.0, 0.3333, 0.1312], ["Ga", 0.1667, 0.6667, 0.1752], ["Ga", 0.3333, 1.0, 0.1752], ["Ga", 0.1667, 0.1667, 0.1752], ["Ga", 0.3333, 0.5, 0.1752], ["Ga", 0.5, 0.8333, 0.1752], ["Ga", 0.5, 0.3333, 0.1752], ["Ga", 0.6667, 0.6667, 0.1752], ["Ga", 0.8333, 1.0, 0.1752], ["Ga", 0.6667, 0.1667, 0.1752], ["Ga", 0.8333, 0.5, 0.1752], ["Ga", 0.0, 0.8333, 0.1752], ["Ga", 1.0, 0.3333, 0.1752], ["N", 0.0, 0.5, 0.1896], ["N", 0.1667, 0.8333, 0.1896], ["N", 0.0, 0.0, 0.1896], ["N", 0.1667, 0.3333, 0.1896], ["N", 0.3333, 0.6667, 0.1896], ["N", 0.3333, 0.1667, 0.1896], ["N", 0.5, 0.5, 0.1896], ["N", 0.6667, 0.8333, 0.1896], ["N", 0.5, 0.0, 0.1896], ["N", 0.6667, 0.3333, 0.1896], ["N", 0.8333, 0.6667, 0.1896], ["N", 0.8333, 0.1667, 0.1896], ["Ga", 0.0, 0.5, 0.2336], ["Ga", 0.1667, 0.8333, 0.2336], ["Ga", 0.0, 0.0, 0.2336], ["Ga", 0.1667, 0.3333, 0.2336], ["Ga", 0.3333, 0.6667, 0.2336], ["Ga", 0.3333, 0.1667, 0.2336], ["Ga", 0.5, 0.5, 0.2336], ["Ga", 0.6667, 0.8333, 0.2336], ["Ga", 0.5, 0.0, 0.2336], ["Ga", 0.6667, 0.3333, 0.2336], ["Ga", 0.8333, 0.6667, 0.2336], ["Ga", 0.8333, 0.1667, 0.2336], ["N", 0.1667, 0.6667, 0.248], ["N", 0.3333, 1.0, 0.248], ["N", 0.1667, 0.1667, 0.248], ["N", 0.3333, 0.5, 0.248], ["N", 0.5, 0.8333, 0.248], ["N", 0.5, 0.3333, 0.248], ["N", 0.6667, 0.6667, 0.248], ["N", 0.8333, 1.0, 0.248], ["N", 0.6667, 0.1667, 0.248], ["N", 0.8333, 0.5, 0.248], ["N", 0.0, 0.8333, 0.248], ["N", 1.0, 0.3333, 0.248], ["H", 0.3333, 1.0, 0.2709], ["H", 0.1667, 0.1667, 0.2709], ["H", 0.3333, 0.5, 0.2709], ["H", 0.5, 0.8333, 0.2709], ["H", 0.6667, 0.6667, 0.2709], ["H", 0.6667, 0.1667, 0.2709], ["H", 0.8333, 0.5, 0.2709], ["H", 0.0, 0.8333, 0.2709], ["H", 1.0, 0.3333, 0.2709], ["O", 0.9894, 0.0101, 0.6703], ["N", 0.7455, 0.6315, 0.8479], ["O", 0.5337, 0.3187, 0.8035], ["O", 0.3171, 0.635, 0.6719], ["O", 0.5921, 0.8176, 0.798], ["N", 0.1591, 0.2415, 0.844], ["Ti", 0.6849, 0.519, 0.8151], ["Hf", 0.6787, 0.1577, 0.9325], ["O", 0.9954, 0.7752, 0.7296], ["Hf", 0.8506, 0.3718, 0.6997], ["O", 0.6131, 0.5502, 0.7715], ["N", 0.8354, 0.6724, 0.9587], ["Hf", 0.4541, 0.2759, 0.9172], ["O", 0.7369, 0.7566, 0.7326], ["N", 0.995, 0.5017, 0.9568], ["N", 0.3236, 0.1011, 0.7696], ["O", 0.9407, 0.941, 0.8608], ["Hf", 0.6677, 0.6608, 0.938], ["O", 0.4171, 0.8511, 0.8417], ["Hf", 0.4618, 0.339, 0.7655], ["O", 0.6764, 0.3319, 0.671], ["O", 0.6078, 0.1218, 0.8478], ["O", 0.785, 0.4286, 0.8325], ["Hf", 0.5598, 0.5649, 0.8723], ["O", 0.6536, 0.9743, 0.9073], ["Hf", 0.3561, 0.2647, 0.8328], ["O", 0.3489, 0.6848, 0.9583], ["O", 0.6443, 0.8156, 0.9591], ["O", 0.6623, 0.8352, 0.6733], ["O", 0.4909, 0.6712, 0.9137], ["Hf", 0.1815, 0.429, 0.7751], ["O", 0.1547, 0.3608, 0.9608], ["O", 0.7637, 0.7656, 0.8996], ["O", 0.8533, 0.1927, 0.9591], ["O", 0.1528, 0.8153, 0.959], ["O", 0.676, 0.1277, 0.7793], ["N", 0.9923, 0.4383, 0.8544], ["O", 0.9091, 0.518, 0.7316], ["O", 0.375, 0.1965, 0.6712], ["Ti", 0.2508, 0.9622, 0.9275], ["Ti", 0.8354, 0.3984, 0.872], ["Hf", 0.5604, 0.7298, 0.7571], ["O", 0.6651, 0.4984, 0.7146], ["O", 0.5926, 0.7625, 0.8556], ["O", 0.473, 0.3414, 0.8678], ["Ti", 0.4909, 0.8277, 0.9337], ["O", 0.8962, 0.5712, 0.8932], ["Hf", 0.9906, 0.5449, 0.814], ["O", 0.3803, 0.5975, 0.7785], ["O", 0.0657, 0.7457, 0.8366], ["O", 0.1397, 0.4451, 0.9076], ["O", 0.1663, 0.33, 0.6728], ["O", 0.0111, 0.1885, 0.7818], ["Hf", 0.0247, 0.1704, 0.7012], ["Hf", 0.2212, 0.9211, 0.8041], ["O", 0.3196, 0.3449, 0.9113], ["Hf", 0.2731, 0.4976, 0.7028], ["Hf", 0.6718, 0.0037, 0.6995], ["O", 0.8507, 0.5915, 0.7894], ["Hf", 0.1608, 0.4124, 0.8618], ["O", 0.3569, 0.5545, 0.8651], ["O", 0.5091, 0.4809, 0.6702], ["O", 0.5693, 0.1859, 0.9005], ["O", 0.14, 0.8565, 0.6723], ["O", 0.6362, 0.2904, 0.9562], ["O", 0.4958, 0.2432, 0.7288], ["Hf", 0.8056, 0.6178, 0.7469], ["O", 0.1986, 0.5597, 0.7368], ["Ti", 0.0171, 0.876, 0.6932], ["O", 0.8533, 0.0584, 0.7289], ["Ti", 0.5249, 0.3235, 0.6908], ["O", 0.2047, 0.3131, 0.7332], ["N", 0.0672, 0.9768, 0.798], ["O", 0.0707, 0.835, 0.9065], ["O", 0.2885, 0.3144, 0.7867], ["O", 0.7921, 0.0341, 0.8353], ["Hf", 0.1344, 0.7032, 0.7388], ["O", 0.9886, 0.4923, 0.6709], ["O", 0.4932, 0.512, 0.8263], ["O", 0.6062, 0.4901, 0.9113], ["O", 0.1363, 0.7183, 0.7822], ["O", 0.5402, 0.989, 0.9599], ["Hf", 0.982, 0.6623, 0.9351], ["O", 0.4163, 0.9439, 0.7888], ["Hf", 0.3179, 0.4934, 0.9328], ["Ti", 0.9981, 0.3596, 0.9379], ["O", 0.9806, 0.3203, 0.721], ["O", 0.5564, 0.8897, 0.7356], ["O", 0.4817, 0.5057, 0.9607], ["O", 0.8521, 0.2939, 0.9069], ["O", 0.3004, 0.8799, 0.7301], ["Hf", 0.4623, 0.0407, 0.7492], ["O", 0.6998, 0.182, 0.7232], ["O", 0.0899, 0.0399, 0.7203], ["O", 0.3244, 0.061, 0.8375], ["O", 0.4674, 0.5943, 0.7197], ["N", 0.327, 0.1226, 0.9524], ["Hf", 0.5988, 0.9997, 0.8148], ["O", 0.5361, 0.0085, 0.6727], ["O", 0.3123, 0.0815, 0.8949], ["O", 0.8431, 0.7173, 0.6734], ["O", 0.9828, 0.406, 0.781], ["Hf", 0.857, 0.208, 0.7578], ["Hf", 0.9402, 0.7575, 0.8682], ["Hf", 0.1488, 0.1124, 0.7628], ["O", 0.8475, 0.1663, 0.6736], ["Hf", 0.7457, 0.914, 0.8751], ["O", 0.1996, 0.523, 0.8183], ["Hf", 0.4349, 0.0162, 0.8708], ["Hf", 0.4212, 0.6665, 0.8248], ["O", 0.3745, 0.8902, 0.9119], ["Hf", 0.6474, 0.6595, 0.693], ["Hf", 0.9926, 0.075, 0.8248]]}, "definitions": "The barrier for holes is the channel's valence edge less the insulator's, and that for electrons is the insulator's conduction edge less the channel's. By our own rule, the glass's valence edge passes over one filled level for every 20 anions, which in oxides usually puts it 0.2 to 0.7 eV under the highest, and with nitrogen can put it further. Its conduction edge passes over up to as many empty levels that are spread over fewer than ten atoms.", "run_times": ["r²SCAN and HSE06 on the channel's crystal (4 atoms): 11 s on 16 vCPUs (Intel Xeon).", "melt, quench and vibrations of the glass with PET-MAD, 6 runs (102 atoms): 1,681 to 1,885 s each on 4 vCPUs (AMD EPYC).", "r²SCAN relaxation of the glass in the DFT code, 6 runs (102 atoms): 253 to 744 s each on 16 vCPUs (AMD EPYC, Intel Xeon).", "levels of the glass in the DFT code, once with HSE06 and twice with dielectric-dependent PBE0, 6 runs (102 atoms): 489 to 1,122 s each on 16 vCPUs (AMD EPYC, Intel Xeon).", "melt and quench of the insulator on the channel with PET-MAD, 10 runs (281 atoms): 656 to 2,277 s each on 16 vCPUs (AMD EPYC, Intel Xeon).", "r²SCAN relaxation of the stack in the DFT code, 10 runs (371 atoms): 408 to 993 s each on 16 vCPUs (AMD EPYC, Intel Xeon)."]}